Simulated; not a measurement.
{"formula": "C13H22SSi2", "space_group": "P-1", "property": "relaxed structure and formation energy", "method": {"name": "r²SCAN+rVV10", "program": "dft", "known_error": "On molecular and organic crystals with hydrogen in our tests, none with a Hubbard U, it put 14 formation energies 0.1 eV per atom below their measured enthalpies, and made volumes 5% too small, on average. Its competing phases and elements may have used any of our builds. Put on one zero, their energies agreed within 0.13 meV per atom in nine of ten, but about one magnetic run in fifty ended in another state."}, "notes": ["The hull is built from a list of measured and predicted phases of these elements, in the same method. Most of those were relaxed by a learned potential and then loosely by DFT, which in a few left the potential's cell as it was.", "The formation energy leaves out zero-point energy, which matters with so much hydrogen.", "The cohesive energy is relative to free atoms, and not to free molecules.", "An organic compound can lie far above the hull and still keep, since its bonds change only over high barriers.", "The groups are judged by their atoms' distances, and leave out bonds to metals.", "A label such as Si1 counts that element's sites, in the structure's order.", "Our list of phases has no other structure of this formula, so none was compared.", "In a crystal of molecules, the gap in r²SCAN+rVV10 was typically 35 to 45% narrower than by G₀W₀ in our tests."], "caution": "Some of these results are doubtful; see the notes after them.", "values": {"formation_energy_eV_per_atom": -0.047, "energy_above_hull_meV_per_atom": 195, "cohesive_energy_eV_per_atom": 4.37, "band_gap_eV": 2.21, "gap_is_direct": false, "least_direct_gap_eV": 2.26, "density_g_per_cm3": 1.14, "volume_Å3_per_atom": 10.19, "magnetic_order": "none", "covalent_groups_of_non_metals_per_formula_unit": {"C13H22SSi2": 1}, "dimensions_of_bonding": 0, "is_polar": false, "nearest_neighbours_Å": {"C–H": 1.09, "C–C": 1.22, "C–S": 1.76, "Si–C": 1.83}, "neighbours": {"Si1 and Si2": "4 C at 1.83 to 1.87 Å [SiC₄ tetrahedron]", "C1, C2, C6, C9, C11 and C13": "3 H at 1.09 Å and 1 Si at 1.86 to 1.87 Å", "C3 and C10": "1 C at 1.22 Å and 1 Si at 1.83 to 1.84 Å (C–C–Si 172 to 174°)", "C4 and C8": "2 C (1 at 1.22 and 1 at 1.40 Å) (179° apart)", "C5": "1 H at 1.09 Å and 2 C at 1.37 and 1.40 Å (C–C–C 123°)", "C7": "2 C at 1.37 and 1.40 Å (121° apart) and 1 S at 1.76 Å", "C12": "3 H at 1.09 Å and 1 S at 1.80 Å", "H1, H2, H3, H4, H5, H6, H7, H8, H9, H10, H11, H12, H13, H14, H15, H16, H17, H18, H19, H20, H21 and H22": "1 C at 1.09 Å", "S": "2 C at 1.76 and 1.80 Å (103° apart)"}, "lowest_mixture_of_other_formulas": [{"formula": "CH4", "space_group": "I-43m", "share_of_atoms": 0.724, "formation_energy_eV_per_atom": -0.258, "structure_is_from": "the Materials Project"}, {"formula": "C", "share_of_atoms": 0.158}, {"formula": "SiC", "space_group": "P6_3mc", "share_of_atoms": 0.079, "formation_energy_eV_per_atom": -0.324, "structure_is_from": "the Materials Project"}, {"formula": "SiS2", "space_group": "P2_1/c", "share_of_atoms": 0.04, "formation_energy_eV_per_atom": -0.753, "structure_is_from": "the Materials Project"}], "energy_above_that_mixture_meV_per_atom": 195}, "structure": {"cell": {"a": 7.26, "b": 9.185, "c": 11.915, "alpha": 91.41, "beta": 96.92, "gamma": 100.42}, "sites": [["Si", "2i", 0.0922, 0.121, 0.3371], ["Si", "2i", 0.3137, 0.7085, 0.0412], ["C", "2i", 0.1387, 0.8346, 0.0448], ["C", "2i", 0.1572, 0.9783, 0.6992], ["C", "2i", 0.1166, 0.2487, 0.4617], ["C", "2i", 0.1509, 0.3332, 0.5452], ["C", "2i", 0.1424, 0.3915, 0.7434], ["C", "2i", 0.1666, 0.2335, 0.2174], ["C", "2i", 0.1942, 0.4324, 0.6402], ["C", "2i", 0.1872, 0.4851, 0.8407], ["C", "2i", 0.2535, 0.9873, 0.376], ["C", "2i", 0.2291, 0.5681, 0.9254], ["C", "2i", 0.3493, 0.6214, 0.1797], ["C", "2i", 0.3299, 0.6216, 0.4764], ["C", "2i", 0.4552, 0.1879, 0.9922], ["H", "2i", 0.002, 0.2279, 0.9478], ["H", "2i", 0.1818, 0.9144, 0.1169], ["H", "2i", 0.1293, 0.8975, 0.9684], ["H", "2i", 0.1666, 0.049, 0.7757], ["H", "2i", 0.0699, 0.3094, 0.1944], ["H", "2i", 0.2164, 0.5694, 0.2078], ["H", "2i", 0.191, 0.6295, 0.4338], ["H", "2i", 0.2071, 0.049, 0.6327], ["H", "2i", 0.065, 0.2798, 0.7492], ["H", "2i", 0.2511, 0.8989, 0.7172], ["H", "2i", 0.1667, 0.1622, 0.1428], ["H", "2i", 0.2141, 0.927, 0.45], ["H", "2i", 0.2469, 0.9052, 0.3068], ["H", "2i", 0.4226, 0.7063, 0.2439], ["H", "2i", 0.4297, 0.723, 0.4666], ["H", "2i", 0.3086, 0.2984, 0.2389], ["H", "2i", 0.3531, 0.262, 0.9914], ["H", "2i", 0.3796, 0.5279, 0.4405], ["H", "2i", 0.4376, 0.5375, 0.1752], ["H", "2i", 0.4003, 0.0446, 0.3949], ["H", "2i", 0.3993, 0.0966, 0.9298], ["H", "2i", 0.4689, 0.1416, 0.0757], ["S", "2i", 0.3257, 0.6103, 0.6269]], "relaxed_in": "r²SCAN+rVV10", "before_relaxation": {"source": "a measured one from the Crystallography Open Database", "space_group": "P-1", "cell": {"a": 7.202, "b": 9.76, "c": 12.283, "alpha": 95.5, "beta": 92.51, "gamma": 101.35}, "sites": [["Si", "2i", 0.1309, 0.1141, 0.3405], ["Si", "2i", 0.2991, 0.7, 0.0425], ["C", "2i", 0.1104, 0.8044, 0.0332], ["C", "2i", 0.126, 0.9638, 0.6882], ["C", "2i", 0.1629, 0.2357, 0.4674], ["C", "2i", 0.1909, 0.3181, 0.5483], ["C", "2i", 0.2139, 0.3886, 0.7446], ["C", "2i", 0.2193, 0.2168, 0.2274], ["C", "2i", 0.2243, 0.4226, 0.6406], ["C", "2i", 0.2447, 0.4891, 0.8383], ["C", "2i", 0.2673, 0.9763, 0.3632], ["C", "2i", 0.269, 0.5733, 0.9188], ["C", "2i", 0.277, 0.5998, 0.1638], ["C", "2i", 0.2798, 0.5939, 0.4702], ["C", "2i", 0.462, 0.1839, 0.954], ["H", "2i", 0.0112, 0.258, 0.9794], ["H", "2i", 0.1131, 0.8637, 0.1005], ["H", "2i", 0.1317, 0.8614, 0.9737], ["H", "2i", 0.1443, 0.0223, 0.7568], ["H", "2i", 0.1489, 0.2898, 0.2205], ["H", "2i", 0.1522, 0.5419, 0.1613], ["H", "2i", 0.1552, 0.5518, 0.4382], ["H", "2i", 0.1704, 0.0193, 0.6306], ["H", "2i", 0.1841, 0.2908, 0.7556], ["H", "2i", 0.1959, 0.89, 0.692], ["H", "2i", 0.2034, 0.1558, 0.1601], ["H", "2i", 0.2193, 0.9273, 0.4235], ["H", "2i", 0.2547, 0.9112, 0.2983], ["H", "2i", 0.2973, 0.6641, 0.2295], ["H", "2i", 0.3158, 0.6874, 0.4496], ["H", "2i", 0.3513, 0.2579, 0.243], ["H", "2i", 0.3662, 0.2387, 0.9462], ["H", "2i", 0.3688, 0.5387, 0.4444], ["H", "2i", 0.3699, 0.5415, 0.1636], ["H", "2i", 0.3987, 0.0189, 0.3796], ["H", "2i", 0.4482, 0.1125, 0.893], ["H", "2i", 0.4486, 0.1405, 0.0209], ["S", "2i", 0.2791, 0.6007, 0.617]]}}, "measured": ["The calculation began from the structure of COD 1556736 (Lumpi et al., IUCrJ, 2015, doi:10.1107/S2052252515011665)."], "notes_on_the_results": {"notes": ["DFT reaches this structure both by itself and after a learned potential has taken the relaxation's first steps. No distortion of lower symmetry was looked for, except any that an order of spins or orbitals brings, so the crystal may be unstable against one.", "The crystal's relaxation moved far from the starting structure.", "Its volume ends 8% smaller than in the measured structure from which it began. The calculation leaves out thermal and zero-point expansion.", "The strongest bonds, judged by their lengths, form separate Si₂C₁₃H₂₂S groups, and the shortest contact between those is H–H at 2.26 Å. Between atoms other than H it is C–C at 3.55 Å.", "The formation energy is relative to diamond Si, graphite, H₂ molecules and orthorhombic S₈.", "The SiS₂ in the mixture lies 7 meV per atom below a measured form, which is in space group Ibam (COD 1010272).", "No moments survive from a start with parallel spins.", "The band gap is indirect, from a point near k = (0.39, 0.36, −0.22) to the zone-boundary point k = (0, 0.5, 0). The least direct gap lies at a point near k = (−0.33, 0.5, 0.22). Here k is in the reciprocal axes of the conventional cell."]}, "run_times": {"relaxation_and_ground_state": ["The learned potential PET-MAD, first guess at the structure, which DFT may not use (76 atoms): 61 s on 4 vCPUs (AMD EPYC).", "r²SCAN+rVV10 single point, 2 runs (76 atoms, 12 k-points, spin-polarised): 16 to 17 s each on 16 vCPUs (AMD EPYC).", "r²SCAN+rVV10 relaxation, 5 runs (76 atoms): from 14 s (18 k-points, 2 steps) to 42 s (12 k-points, 17 steps) on 16 vCPUs (AMD EPYC), summing to 2.3 min.", "r²SCAN+rVV10 single point with band energies, 2 runs (76 atoms, 18 k-points): 17 s (bands at 30 k-points) and 31 s (bands at 67 k-points) on 16 vCPUs (AMD EPYC).", "Together these used 63 vCPU-minutes."]}}